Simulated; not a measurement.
{"formula": "CsC2N7O6", "space_group": "P-1", "property": "orbital make-up of the electronic states", "method": {"name": "r²SCAN, with Löwdin's projections of the states", "program": "our DFT code", "known_error": "In our tests on 61 crystals, our DFT code and VASP agreed within 0.05 eV on a centre and 1 point on a share nine times in ten, but another choice of orbitals often changes a share by 10 to 60% of itself, and typically moves a centre by 0.1 eV, or by 0.3 for an early metal's d and 0.7 for a metal's p."}, "notes": ["Our DFT code projects the states on free atoms' orbitals, made orthogonal by Löwdin's method, and our own script averages over energy, so counts and shares are approximate.", "A shell's centre is the mean energy of the middle 80% of its filled states, over all its element's atoms, and its marks are the means around their 10% and 90% points. Its count includes its share of the bonds, so a formally empty shell has one too.", "Energies are from the valence-band top, and states are counted down to −12 eV, or −17 for Cs 5p. A shell may have gaps between its marks, so its centre is a mean and needn't be a level. Weight in a distant band can pull a mark far out, and the centre too.", "The shares of the highest filled and the lowest empty state are means over any states that are degenerate with them. Those within 0.3 eV can differ, since a flatter band nearby can outweigh that state.", "The rest of the states lies in shells that aren't named, such as most elements' outer s, or in no orbital, as between the atoms. Most metals' empty p shells aren't projected on, so their neighbours' counts and shares take in part of that weight.", "The empty d shell of Cs isn't projected on, so the other atoms' shares take in part of that weight.", "These states are calculated without spin–orbit coupling, which would split Cs 5p.", "The remaining notes are on the crystal's structure and ground state.", "The gap in r²SCAN is typically 20 to 30% too narrow, by our tests."], "caution": "Some of these results are doubtful; see the notes after them.", "values": {"filled_shells": {"Cs 5p": {"electrons_per_atom": 6.0, "centre_eV": -5.57, "lower_mark_eV": -5.9, "upper_mark_eV": -5.0}, "C 2p": {"electrons_per_atom": 2.1, "centre_eV": -5.37, "lower_mark_eV": -10.4, "upper_mark_eV": -0.4}, "N 2p": {"electrons_per_atom": 2.7, "centre_eV": -4.36, "lower_mark_eV": -9.1, "upper_mark_eV": -0.3}, "O 2p": {"electrons_per_atom": 4.3, "centre_eV": -3.77, "lower_mark_eV": -8.4, "upper_mark_eV": -1.5}}, "shares_within_0.3_eV_of_the_valence_band_top_percent": {"N 2p": 73, "C 2p": 8, "O 2p": 4, "the rest": 16}, "shares_within_0.3_eV_of_the_conduction_band_bottom_percent": {"O 2p": 56, "N 2p": 38, "C 2p": 2, "the rest": 5}, "shares_of_the_highest_filled_state_percent": {"N 2p": 75, "C 2p": 3, "O 2p": 2, "the rest": 19}, "shares_of_the_lowest_empty_state_percent": {"O 2p": 56, "N 2p": 36, "C 2p": 2, "the rest": 6}}, "structure": {"cell": {"a": 6.04, "b": 7.849, "c": 10.231, "alpha": 83.8, "beta": 78.85, "gamma": 87.55}, "sites": [["Cs", "2i", 0.2356, 0.2025, 0.3323], ["C", "2i", 0.3365, 0.2812, 0.774], ["C", "2i", 0.4927, 0.7029, 0.3491], ["N", "2i", 0.1647, 0.1439, 0.7651], ["N", "2i", 0.2064, 0.4481, 0.8098], ["N", "2i", 0.2283, 0.6233, 0.5056], ["N", "2i", 0.2859, 0.7788, 0.5233], ["N", "2i", 0.3551, 0.5721, 0.3952], ["N", "2i", 0.4368, 0.2165, 0.9021], ["N", "2i", 0.4533, 0.833, 0.4252], ["O", "2i", -0.0026, 0.5522, 0.1724], ["O", "2i", 0.0633, 0.1729, 0.674], ["O", "2i", 0.1475, 0.021, 0.8487], ["O", "2i", 0.3249, 0.5648, 0.8194], ["O", "2i", 0.3347, 0.2611, 0.0073], ["O", "2i", 0.396, 0.874, 0.1164]], "relaxed_in": "r²SCAN", "starting_structure": "a measured one from the Crystallography Open Database"}, "ground_state": {"method": "r²SCAN", "program": "our DFT code", "energy_above_hull_meV_per_atom": 728, "magnetic_order": "none"}, "notes_on_the_results": {"notes": ["What a shell has below the lowest energy that is counted, as in the 2s bands of N, O and F, is left out, so its count can be short. That limit may run through a band here, so the marks and centres of C 2p may depend on it.", "The highest energy at which Cs 5p holds most of the states is −5.47 eV, and the next band begins 0.20 eV above that."]}, "run_times": {"this_property": ["Our DFT code, r²SCAN single point with density of states (32 atoms, 60 k-points, 420-point k-mesh for the density of states): 96 s on 16 vCPUs (AMD EPYC)."]}}